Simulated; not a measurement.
{"formula": "Na2Sb2(C2O4)F6", "space_group": "C2/c", "property": "lattice thermal conductivity", "of": {"temperature_K": 600}, "method": {"name": "the phonons' Boltzmann equation with three-phonon, four-phonon and isotope scattering, and wave-like tunnelling between branches, on forces from r²SCAN", "program": "The DFT code, phono3py 4.13 and FourPhonon 1.3, with our own scripts for the force constants", "known_error": "In our tests near 300 K, some in PBEsol, crystals that were too anharmonic for this method or had imaginary modes came out at 0.3 to 4 times the measured value."}, "notes": ["An element's sites are numbered in the order in which the structure lists them.", "Wavevectors q are in the reciprocal axes of the conventional cell.", "The values leave out spin–orbit coupling.", "The remaining notes are on the crystal's structure and ground state.", "The gap in r²SCAN is typically 20 to 30% too narrow, by our tests."], "caution": "Some of these results are doubtful; see the notes after them.", "structure": {"cell": {"a": 17.191, "b": 6.349, "c": 8.217, "beta": 97.93}, "sites": [["Na", "8f", 0.2094, 0.1151, 0.3225], ["Sb", "8f", 0.1055, 0.3772, 0.8901], ["C", "8f", 0.0322, 0.0729, 0.4719], ["O", "8f", 0.0288, 0.2641, 0.5045], ["O", "8f", 0.0833, 0.0131, 0.897], ["F", "8f", 0.1335, 0.3079, 0.1223], ["F", "8f", 0.1925, 0.411, 0.4564], ["F", "8f", 0.1966, 0.2338, 0.8116]], "relaxed_in": "r²SCAN", "starting_structure": "a measured one from the Crystallography Open Database"}, "values": {"conductivity_W_per_m_K": null}, "ground_state": {"method": "r²SCAN", "program": "dft", "energy_above_hull_meV_per_atom": 29, "magnetic_order": "none"}, "notes_on_the_results": {"notes": ["The conductivity isn't settled, since at 600 K the calculated widths of its phonons are on average 30.4% of their frequencies, counting none as over 100%, and we trust this perturbation theory only up to 8%. Without four-phonon scattering, whose calculated rates are unsure once they are so high, the mean width would be 11.3%. The fitted force constants give no imaginary phonon.", "The solution itself came to 0.81 W/(m K), as a mean over directions. That and the figures below may be far off, and count as no values. In our tests, crystals that were too anharmonic mostly came out at 0.4 to 0.9 times their measured conductivities, but CuI at 4 times. The force constants were fitted to the forces in 70 randomly displaced supercells, with Born charges found by perturbation theory with r²SCAN.", "By direction, the solution came to 0.84 W/(m K) along a, 1.05 along b and 0.60 along c, and its principal values are 0.45, 0.93 and 1.05. The lowest lies 26° from the normal to a and b.", "The heat capacity is 2.68 MJ/(m³ K). In displacements as large as classical thermal motion's, the cubic forces are 22% of the harmonic ones. The strongest bonds set that figure, which says little of a loosely held atom. Over all the modes, most of which carry little heat, the phonons' widths are on average 30.4% of their frequencies, and would be 11.3% without four-phonon scattering. Four-phonon collisions make 41% of the scattering of those that carry the heat.", "Half of the heat is carried by phonons below 31 cm⁻¹, and nine tenths below 243, in a spectrum that reaches 1682 and whose widest gap runs from 892 to 1326. Half is carried by free paths of over 2.3 nm, in modes that hold 0.45% of the heat capacity. Half is carried by phonons that are faster than 2.0 km/s, and half by those that live longer than 1.1 ps. These medians follow whichever modes still carry the heat, so more scattering can raise them. Those figures are of the mean over directions. In the worst one, half of the heat is carried by modes that hold 0.31% of the heat capacity, and the carriers' velocities have a median component that way of 1.3 km/s, and their lifetimes a median of 0.97 ps. In the best, those are 0.39%, 1.3 km/s and 0.79 ps.", "By frequency, in steps of 100 cm⁻¹ from zero, the shares of the heat are 80, 8, 3, 2, 1 and 4%, with 1% above 600. By branch, counted from the lowest at each wavevector, the first 6 carry 21, 30, 14, 2, 4 and 1%, and the other 90 together 27%.", "These are the 8 modes with the largest shares of the heat on this mesh of 150 wavevectors, each with its number of equivalent wavevectors, its frequency, speed and lifetime, and their joint share: branch 2 at q = (0, 0, 1/5), ×2, 16 cm⁻¹, 3.1 km/s, 3.8 ps, 5.8%; branch 3 at q = (1/3, 0, 0), ×2, 28 cm⁻¹, 4.4 km/s, 2.0 ps, 4.4%; branch 2 at q = (1/3, 0, 0), ×2, 15 cm⁻¹, 2.5 km/s, 6.2 ps, 4.2%; branch 2 at q = (1/3, 1/5, 0), ×4, 29 cm⁻¹, 2.5 km/s, 1.9 ps, 3.7%; branch 3 at q = (0, 0, 1/5), ×2, 24 cm⁻¹, 2.9 km/s, 2.8 ps, 3.6%; branch 2 at q = (1/3, 0, 1/5), ×2, 19 cm⁻¹, 3.0 km/s, 2.5 ps, 2.8%; branch 1 at q = (1/3, 0, 0), ×2, 13 cm⁻¹, 2.4 km/s, 4.1 ps, 2.6%; branch 1 at q = (0, 1/5, 1/5), ×4, 25 cm⁻¹, 2.0 km/s, 1.9 ps, 2.4%. The modes nearest Γ also stand for the longer waves that the mesh misses, so their shares, and those of the lowest frequencies, depend on the mesh. The four-phonon rates are sampled at random, so the lifetime and share of a mode that is scattered mostly that way can be far off.", "It would be 17% higher without four-phonon scattering, the same with one isotope of each element, and the same by relaxation times. Tunnelling between modes gives 83% of it, or 0.67 W/(m K), which is left out of the shares of the heat above. Our own correction for the longest sound waves, which phono3py's mesh samples poorly, gives 3% of the conductivity. In grains of 100 nm, whose walls scatter every phonon, it is 0.80 W/(m K), or 99% as much. That includes 0.67 W/(m K) of tunnelling, which was calculated again with the walls' scattering added to the modes' widths. Of the heat in those grains, tunnelling aside, half is carried below 32 cm⁻¹ and nine tenths below 247, and the lowest three branches carry 64%. With tunnelling, the conductivity within such a grain is 0.83 W/(m K) along a, 1.05 along b and 0.59 along c. Tunnelling isn't calculated again for the mean values without four-phonon scattering and with one isotope of each element, but is held at 0.67 W/(m K).", "By the fitted force constants, the lowest optical mode at Γ is 43 cm⁻¹, moving the atoms mostly along b, with 52% of its kinetic energy on Sb and 30% on F (16% on F2 and 11% on F3); and the lowest mode of the waves that double the cell, at q = (0, 0, 1/2), is 33 cm⁻¹, with 51% of its kinetic energy on Sb, 26% on F (12% on F2) and 11% on O. Under 40 cm⁻¹ the fit can be off by tens of cm⁻¹, and can hide a weak instability. A mode can be low because its atoms are heavy, so these shares needn't show which atom is held most loosely.", "At 600 K its phonons are strongly damped. Heat then also shifts their frequencies, which is left out, and can change the value by a third or more. The widths and the four-phonon share may be too high, and the conductivity too low, since the crystal has stiff bonds, with phonons up to 1682 cm⁻¹, and where such bonds swing, as in a molecular ion, this method can overstate four-phonon scattering.", "A separate calculation of its harmonic spectrum, by frozen waves, found no imaginary mode at its own wavevectors."]}, "run_times": {"this_property": ["Drawing of randomly displaced supercells: 4 s on 4 vCPUs (AMD EPYC).", "r²SCAN single point, 74 runs: from 5 s (96 atoms, 2 k-points) to 51 s (96 atoms, 2×2×2 k-mesh) on 16 vCPUs, summing to 26 min.", "r²SCAN DFPT permittivity and Born charges with their ground state (32 atoms, 24 k-points, further k-points of its own for the field's response): 32 s on 16 vCPUs (Intel Xeon).", "phono3py and FourPhonon, phonon Boltzmann transport with three-phonon scattering and randomly sampled four-phonon processes, after a fit of force constants to given forces (32 atoms, 150 three-phonon q-points): 11 min on 16 vCPUs (AMD EPYC).", "Together these used 9.9 vCPU-hours."]}}